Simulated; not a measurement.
{"formula": "AgCl", "space_group": "Fm-3m", "property": "an error bar on a formation energy", "method": {"name": "BEEF-vdW's ensemble, starting from the crystal as relaxed in r²SCAN", "program": "VASP 6.6.1", "settings": {"compare": "elements"}, "run_in": "BEEF-vdW", "as_run": ["Energies in BEEF-vdW, by VASP. Each spread is one standard deviation over its ensemble of functionals, with the structures and densities held.", "The crystal was relaxed again in BEEF-vdW, without spin, as its ground state had no moments, and its volume grew by 8.7%."], "by_quantity": ["formation energy: BEEF-vdW, with its ensemble's spread"], "in_general": "The crystal, its elements and competing phases are relaxed in BEEF-vdW, a trained functional with an ensemble of variants (Wellendorff et al., 2012). Of our 124 nonmagnetic compounds, 65% had a measured enthalpy within one spread. BEEF-vdW's formation enthalpies were 0.18 eV per atom too shallow for insulators, 0.12 for carbides, nitrides and borides, and about right for intermetallics. The spread misses errors that all variants share, as in NiO. VASP gives the energies, their parts, forces and stresses, and ASE makes the ensemble's members from the parts. Our own scripts step the structures to their minima, take differences between phases, and work out the members' spread and shares."}, "notes": ["Energies in BEEF-vdW, by VASP. Each spread is one standard deviation over its ensemble of functionals, with the structures and densities held.", "It wasn't set against any competing phase."], "caution": "Some of these results are doubtful; see the notes after them.", "structure": {"cell": {"a": 5.545}, "sites": [["Ag", "4a", 0, 0, 0], ["Cl", "4b", 0.5, 0.5, 0.5]], "relaxed_in": "r²SCAN", "starting_structure": "a measured one from the Crystallography Open Database"}, "values": {"formation_energy_in_BEEF-vdW_in_eV_per_atom": "-0.586 (relaxed again to a volume 9% larger than its ground state's)", "spread_of_the_formation_energy_over_BEEF-vdW's_ensemble_in_eV_per_atom": "0.182 (relaxed again to a volume 9% larger than its ground state's)"}, "notes_on_the_results": {"notes": ["The crystal was relaxed again in BEEF-vdW, without spin, as its ground state had no moments, and its volume grew by 8.7%.", "Formation energy: −0.586 eV per atom, with a spread of 0.182, from fcc Ag (space group Fm-3m) and Cl₂ molecules.", "In BEEF-vdW the crystal relaxed again to a volume 9% larger than its ground state's. So a difference from a value for the ground state's structure may be partly the structure's."], "on_the_method": {"uncertainty_of_the_calculation": {"formation energy": "0.18 eV per atom"}}}, "run_times": {"this_calculation": ["VASP, BEEF-vdW single point, 2 runs (2 atoms): 7 s (5×5×5 k-mesh, light settings) and 17 s (432 k-points) on 16 vCPUs.", "The learned potential PET-OMat, finite-difference Hessian to precondition DFT's relaxation (2 atoms): 8 s on 4 vCPUs (AMD EPYC).", "VASP, BEEF-vdW relaxation (2 atoms, 5×5×5 k-mesh, 4 steps): 34 s on 16 vCPUs (Intel Xeon).", "VASP, BEEF-vdW single point with its error ensemble, 3 runs: from 12 s (2 atoms, 432 k-points) to 2.6 min (2 atoms, 1 k-point) on 16 vCPUs, summing to 3.1 min.", "Together these used 66 vCPU-minutes."]}}